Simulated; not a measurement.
{"formula": "Cs2MnBr4", "space_group": "Pnma", "property": "surface energy and band edges", "of": {"face": "(1 0 0)", "termination": "Cs, with Br at 0.10 Å and Cs at 1.56 Å beneath it as cut"}, "method": {"name": "r²SCAN+U+rVV10 (U = 1.7 eV on Mn) on a slab, with HSE06 for the band edges that are marked so", "program": "dft", "known_error": "Magnets with a gap are untested, and on ten faces of other crystals ionisation energies were on average 0.8 eV too low in r²SCAN and 0.4 eV off in HSE06, and up to 1.7 and 1.1 too low. No slab in those tests had a U."}, "notes": ["The slab was started in the crystal's magnetic order, and no other was tried at the face.", "The band edges are the crystal's own, and leave out the face's states in the gap.", "The moments are sizes, for each element's outermost atoms, however deep those lie. Each is within a sphere whose radius is about 0.4 of its atom's shortest bond, so a change in that bond at the face changes the value by that alone.", "The cut isn't flat, but goes round some atoms.", "The cut breaks 17.3 Cs–Br (3.59 to 4.10 Å) bonds per nm², for the two new faces together.", "With a U, the d or f electrons at a face may have several states, and no other was sought.", "The slab is bare and stoichiometric. A learned potential (PET-OMat) chose its cut and starting positions, from which r²SCAN+U+rVV10 relaxed it, with its middle held. A reconstruction may have been missed.", "The remaining notes are on the crystal's structure and ground state.", "A real form can lie above another if it is made at high pressure or temperature. DFT can also misrank two forms, as r²SCAN puts rutile above anatase, and hcp Co above bcc.", "In our tests on five chlorides and bromides, the gap in r²SCAN with a U was up to 1.5 eV too narrow.", "r²SCAN+U+rVV10 can choose the wrong magnetic order, or give one to a crystal that really has none."], "caution": "The crystal's structure or ground state is in some doubt; see the notes after the results.", "structure": {"cell": {"a": 10.223, "b": 7.71, "c": 13.523}, "sites": [["Cs", "4c", 0.0232, 0.25, 0.1684], ["Cs", "4c", 0.3709, 0.25, 0.9056], ["Mn", "4c", 0.2704, 0.25, 0.5775], ["Br", "4c", 0.0129, 0.25, 0.8984], ["Br", "4c", 0.1838, 0.25, 0.4045], ["Br", "8d", 0.1706, 0.5101, 0.6556]], "relaxed_in": "r²SCAN+U+rVV10 (U = 1.7 eV on Mn)", "starting_structure": "a measured one from the Crystallography Open Database", "slab": {"atoms": 84, "thickness_A": 30.7, "surface_cell": {"a": 7.71, "b": 13.52, "gamma": 90.0}}}, "values": {"surface_energy_J_per_m2": 0.25, "ionisation_energy_eV": 5.22, "electron_affinity_eV": 1.08, "ionisation_energy_hse06_eV": 5.67, "electron_affinity_hse06_eV": 0.9, "gap_at_face_eV": 4.03, "filled_surface_states_above_valence_top_eV": 0.11, "tensile_surface_stress_averaged_over_directions_N_per_m": 0.1, "outer_atoms_move_out_from_slab_middle_A": {"Cs": -0.08}, "moment_within_spheres_of_topmost_atoms_μB": {"Mn": 4.38}, "their_moment_within_spheres_in_the_crystal_μB": {"Mn": 4.38}}, "ground_state": {"method": "r²SCAN+U+rVV10", "program": "dft", "energy_above_hull_meV_per_atom": 23, "magnetic_order": "antiferromagnetic"}, "notes_on_the_results": {"notes": ["Another cut of this face gives 0.28 J/m².", "The remaining notes are on the crystal's structure and ground state.", "Another structure of this formula, one built by analogy in space group I4/mmm, lies 12 meV per atom below the crystal."]}, "run_times": {"this_property": ["The learned potential PET-OMat, first guess at the structure, which DFT may not use (28 atoms): 13 s on 4 vCPUs (AMD EPYC).", "The learned potential PET-OMat, screening and relaxations of candidate slabs, 4 runs: from 92 s (at most 96 atoms, 1 face) to 7.7 min (at most 96 atoms, 12 faces) on 16 vCPUs, summing to 15 min.", "r²SCAN+U+rVV10 relaxation in a fixed cell, 7 runs (spin-polarised, cell with vacuum): from 45 s (28 atoms, 6 k-points, 4 steps) to 6.8 min (84 atoms, 6 k-points, 5 steps) on 16 vCPUs (Intel Xeon), summing to 31 min.", "r²SCAN+U+rVV10 single point, 13 runs (spin-polarised): from 20 s (28 atoms, 12 k-points) to 4.0 min (84 atoms, 6 k-points, cell with vacuum) on 16 vCPUs, summing to 19 min.", "r²SCAN+U+rVV10 single point with band energies, 4 runs (spin-polarised): from 19 s (28 atoms, 8 k-points, bands at 1 k-point) to 19 min (84 atoms, 6 k-points, bands at 14 k-points, cell with vacuum) on 16 vCPUs (Intel Xeon), summing to 36 min.", "HSE06 single point with band energies (28 atoms, 4 k-points, bands at 1 k-point, spin-polarised): 64 s on 32 vCPUs (Intel Xeon).", "HSE06 single point, 3 runs (spin-polarised, cell with vacuum): from 2.3 min (28 atoms, 4 k-points) to 5.7 min (56 atoms, 2 k-points) on 16 vCPUs (Intel Xeon), summing to 13 min.", "Together these used 31 vCPU-hours.", "These runs were for 4 cuts of its faces together."]}}